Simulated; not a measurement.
{"formula": "Y(CN2)F", "space_group": "P2_1/m", "property": "point defect", "of": {"defect": "Mg on Y's site"}, "method": {"name": "r²SCAN supercell at one k-point, searched from several starting structures in PBEsol, corrected for its size, and set against HSE06's band edges", "program": "VASP 6.6.1, with our DFT code for the band edges and the permittivity, and pydefect 0.10.1 for the correction", "known_error": "Twenty-four acceptors' levels were 0.26 eV from measured ones on average, and mostly too deep, and localised holes were up to 0.8 eV too deep; formation energies were 0.5 eV off for Schottky and Frenkel pairs, nearly all in halides, and a like calculation of neutral oxygen vacancies was 0.8 eV off."}, "notes": ["Charges from +1 to −1 were calculated, in a supercell of 80 atoms whose images lie 10.5 Å apart. There, at one mean-value k-point, away from Γ, VASP relaxed eight defect structures with PBEsol, and then, with r²SCAN, the best at each charge that the defect held. A relaxation stops, often at its first step in the second functional, once it is predicted to gain under 4 meV more in the first or 8 meV in the second, and that gain is counted. One that runs out of steps may have up to 50 meV left. The size correction (after Kumagai and Oba) uses a static permittivity of 8.2 to 13.9 by axis.", "The remaining notes are on the crystal's structure and ground state.", "The gap in r²SCAN is typically 20 to 30% too narrow, by our tests."], "caution": "Some of these results are doubtful; see the notes after them.", "values": {"host_band_gap_eV": 4.56, "stable_charges": [0, -1], "further_charges_may_be_stable": true, "transition_levels": [{"charges": "0/-1", "above_valence_band_eV": 0.87, "below_conduction_band_eV": 3.69, "kind": "hole localised at the defect"}], "formation_energy_with_fermi_level_at_valence_band_top_eV": {"0": 3.43, "-1": 4.3}, "formation_energy_with_fermi_level_in_mid_gap_eV": 2.02, "growth_for_these_energies": {"chemical_potentials_from_elements_at_0_K_eV": {"Mg": -1.79, "Y": -3.31}, "in_equilibrium_with": ["the phases into which the crystal would decompose, in its place", "elemental C", "solid Y₂(CN₂)₃ (structure by analogy)", "solid YN from the Materials Project", "solid MgCN₂ from the Materials Project"]}, "unpaired_electrons": {"0": 1, "-1": 0}, "capture_of_a_carrier": {"charge_before": 0, "captures": "electron", "zero_phonon_line_eV": 3.69, "relaxation_energy_eV": 0.85, "mean_phonon_energy_meV": 58, "huang_rhys_factor": 14.8, "classical_barrier_to_nonradiative_capture_eV": 2.36, "emission_peak_if_radiative_eV": 2.84, "emission_width_at_300_K_eV": 0.58}}, "structure": {"cell": {"a": 5.421, "b": 3.504, "c": 6.452, "beta": 97.38}, "sites": [["Y", "2e", 0.1443, 0.25, 0.2687], ["C", "2e", 0.3517, 0.25, 0.8318], ["N", "2e", 0.1381, 0.25, 0.8803], ["N", "2e", 0.5595, 0.25, 0.7831], ["F", "2e", 0.8346, 0.25, 0.4867]], "relaxed_in": "r²SCAN", "starting_structure": "a calculated one from the Alexandria database"}, "ground_state": {"method": "r²SCAN", "program": "our DFT code", "energy_above_hull_meV_per_atom": 12, "magnetic_order": "none"}, "notes_on_the_results": {"notes": ["Aligned by the mean electrostatic potential, HSE06's valence-band top lies 0.49 eV below r²SCAN's, and its conduction-band bottom 0.32 eV above r²SCAN's, whose gap is 3.75 eV with the supercell's settings. Unless it is said below, a deep level stays put while those edges move, so its depth changes by that edge's shift.", "At the level (0/−1) the hole is localised on and around one N (one with 1 C and 3 Y neighbours). Its energy is taken from the orbital that it empties, in the distorted cell with that orbital filled, since r²SCAN would spread it out, and moves with the valence-band top from r²SCAN to HSE06. It isn't known whether the defect can turn positive, since no starting structure put a second hole into the first one's distortion.", "At a charge of −1, it has 5 N at 2.20 to 2.28 Å and 1 F at 2.46 Å, where Y had 3 F at 2.32 to 2.35 Å and 5 N at 2.43 to 2.50 Å (of which 2 F are now 2.84 Å away), and lies 0.4 Å off the site. At a charge of 0 the defect has the localised hole. 36% of its orbital is on one N, with 42% in all on two more N, up to 4.3 Å away. The first N's bond to C, of 1.25 Å, shortens by 0.02 Å, and its 3 bonds to Y, of 2.43 to 2.51 Å, lengthen by between 0.07 and 0.30 Å.", "By these energies the crystal can't form from F₂ and N₂ at 1000 K and 1 bar (−1.09 eV for F and −1.03 eV for N), so, of the growths that its competing phases allow, the one that needs the least of those gases is taken, whether or not it is the best. These energies put the crystal 12 meV per atom above its competing phases of other formulas, which is within the functional's error, so it is taken as level with them, which narrows the chemical potentials' range or fixes them.", "At a charge of 0 the defect can capture an electron from the conduction-band bottom, which frees 3.69 eV. The atoms then move, by 2.6 amu^½ Å in mass-weighted distance, and give 0.85 eV to phonons, so the emission peaks at 2.84 eV. Of that relaxation, 0.35 eV is the correction for the cell's size, mostly for the ions' polarisation beyond it. The motion and its forces are only those within the cell. By the forces that set off that motion, the phonons' mean energy is 58 meV, and so the Huang–Rhys factor is 15. That makes the band 0.52 eV wide at half its height in the cold, and 0.58 eV at 300 K. The two states' parabolas cross 2.4 eV up, which is the classical barrier to capture without light. Any error in HSE06's gap passes into these energies. Stiff modes rule the phonons' mean energy, so the Huang–Rhys factor is a lower bound. In our tests in GaN, this method's emission peaks were 0.15 to 0.9 eV too low.", "By this method a hole also traps itself in the perfect crystal, by 0.30 eV, so no more than the rest of its depth binds it to the defect.", "With the Fermi level less than 0.26 eV below the conduction-band bottom its energy is below zero, so it would form until it had pushed the Fermi level back.", "Only the nearest neighbours are listed, so longer bonds may be left out. HSE06 often makes so wide a gap too narrow, by a few tenths of an eV or, in the widest, by over 2 eV, so levels may lie further from one edge or both than is given, and one just inside the true gap may be missed. The edges' error also passes into the formation energies of charged states, and of those with a shallow or localised carrier."]}, "run_times": {"this_property": ["Our DFT code, r²SCAN single point (10 atoms, 80 k-points): 6 s on 4 vCPUs (Intel Xeon).", "Our DFT code, HSE06 single point with band energies (10 atoms, 48 k-points, bands at 1 k-point): 19 s on 16 vCPUs (AMD EPYC).", "Our DFT code, r²SCAN single point with band energies (10 atoms, 160 k-points, bands at 4 k-points): 9 s on 4 vCPUs (Intel Xeon).", "Our DFT code, r²SCAN DFPT Γ-point phonons, permittivity and Born charges with their ground state (10 atoms, 80 k-points, further k-points of its own for the field's response): 14 s on 16 vCPUs (AMD EPYC).", "pydefect, finite-size charge corrections, 16 runs: 2 to 4 s each on 4 vCPUs, summing to 43 s.", "Its runs, timed or not, include those on the perfect crystal, and any on an element, but not those behind its hull of competing phases."]}}